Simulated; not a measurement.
{"formula": "TaAu4Zn5", "space_group": "P4/mmm", "property": "Bader charges", "method": {"name": "r²SCAN, with Bader's analysis of the density", "program": "our DFT code", "known_error": "In our tests on over 100 crystals, our DFT code's and VASP's mean charges of an element differed by 0.01 e in the median, and by about 0.3 e at most, in perchlorates, where our DFT code's match a calculation with all the electrons."}, "notes": ["Sites are numbered by element in the order of the structure's list, and are given only where an element's atoms differ by 0.05 e or more.", "A Bader charge is not an oxidation state: in a salt it's usually smaller, and in an alloy it also counts how the atoms share the space.", "Our own script averages the atoms' charges, and gives any maximum of the density on a bond between two like atoms of a non-metal or metalloid to those atoms.", "Electrons between the atoms, as in an electride, count as an atom's unless the density has a maximum there.", "The values leave out spin–orbit coupling."], "values": {"mean_charges_e": {"Ta": 0.55, "Au": -0.59, "Zn": 0.36}, "charges_of_unlike_sites_e": {"Zn1": 0.6, "Zn2": 0.01, "Zn3": 0.59}, "mean_basin_volumes_Å3": {"Ta": 17.4, "Au": 19.5, "Zn": 12.2}}, "structure": {"cell": {"a": 2.935, "c": 18.16}, "sites": [["Ta", "1a", 0, 0, 0], ["Au", "2g", 0, 0, 0.2032], ["Au", "2g", 0, 0, 0.401], ["Zn", "1d", 0.5, 0.5, 0.5], ["Zn", "2h", 0.5, 0.5, 0.1046], ["Zn", "2h", 0.5, 0.5, 0.3015]], "relaxed_in": "r²SCAN", "starting_structure": "a calculated one from the Alexandria database"}, "ground_state": {"method": "r²SCAN", "program": "our DFT code", "energy_above_hull_meV_per_atom": 46, "magnetic_order": "none"}, "run_times": {"this_property": ["Our DFT code, r²SCAN single point with Bader charges (10 atoms, 576 k-points): 31 s on 4 vCPUs (AMD EPYC)."]}}